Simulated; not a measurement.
{"formula": "Li3Mg5PbBi3", "space_group": "R3m", "property": "electric field gradients and quadrupole couplings", "method": {"name": "r²SCAN+rVV10", "program": "dft", "known_error": "In our tests on 74 crystals, 83 quadrupole couplings of various elements lay typically 10% from the measured ones, and within 25% four times in five, though small ones can be far off."}, "notes": ["The gradients are for atoms at rest. Vzz is the tensor's principal value of largest size. A coupling is the size of eQVzz/h, for the isotope's tabulated quadrupole moment Q (Stone, IAEA, INDC(NDS)-0833, 2021, and for Bi arXiv:2503.19488). A site's number counts its element's sites in the structure's order. The gradients are calculated with harder PAW data than usual, which can change the gradients at elements other than Bi by about a tenth.", "Spin–orbit coupling is left out, which can move the gradients at and beside Pb and Bi. In our tests it moved some heavy elements' by next to nothing, and Bi's in Bi₂Se₃ by over half.", "The remaining notes are on the crystal's structure and ground state.", "The ground state's two gaps alone don't show whether spin–orbit coupling has inverted the bands.", "Without spin–orbit coupling, the gap in r²SCAN+rVV10 of a compound of Pb, Bi or Po can be far wider than the real one, as it is in PbTe and Bi₂Te₃.", "With spin–orbit coupling a gap in r²SCAN+rVV10 is usually too narrow, unless the bands are inverted, so it needn't be nearer the real one than the gap without."], "structure": {"cell": {"a": 4.785, "c": 46.968}, "sites": [["Li", "3a", 0, 0, 0], ["Li", "3a", 0, 0, 0.25], ["Li", "3a", 0, 0, 0.4999], ["Mg", "3a", 0, 0, 0.1239], ["Mg", "3a", 0, 0, 0.3742], ["Mg", "3a", 0, 0, 0.6248], ["Mg", "3a", 0, 0, 0.7483], ["Mg", "3a", 0, 0, 0.8754], ["Pb", "3a", 0, 0, 0.0618], ["Bi", "3a", 0, 0, 0.3117], ["Bi", "3a", 0, 0, 0.5621], ["Bi", "3a", 0, 0, 0.8128]], "relaxed_in": "r²SCAN+rVV10", "starting_structure": "a calculated one from the Materials Project"}, "values": {"sites": {"Li1": {"Vzz_1e21_V_per_m2": -0.019, "asymmetry": 0.0, "isotope": "7Li", "quadrupole_coupling_size_MHz": 0.018, "highest_NQR_line_MHz": 0.009}, "Li2": {"Vzz_1e21_V_per_m2": -0.013, "asymmetry": 0.0, "isotope": "7Li", "quadrupole_coupling_size_MHz": 0.012, "highest_NQR_line_MHz": 0.006}, "Li3": {"Vzz_1e21_V_per_m2": -0.006, "asymmetry": 0.0, "isotope": "7Li", "quadrupole_coupling_size_MHz": 0.0058, "highest_NQR_line_MHz": 0.0029}, "Mg1": {"Vzz_1e21_V_per_m2": -0.6, "asymmetry": 0.0, "isotope": "25Mg", "quadrupole_coupling_size_MHz": 2.88, "highest_NQR_line_MHz": 0.865}, "Mg2": {"Vzz_1e21_V_per_m2": 0.049, "asymmetry": 0.0, "isotope": "25Mg", "quadrupole_coupling_size_MHz": 0.236, "highest_NQR_line_MHz": 0.071}, "Mg3": {"Vzz_1e21_V_per_m2": 0.19, "asymmetry": 0.0, "isotope": "25Mg", "quadrupole_coupling_size_MHz": 0.916, "highest_NQR_line_MHz": 0.275}, "Mg4": {"Vzz_1e21_V_per_m2": 0.77, "asymmetry": 0.0, "isotope": "25Mg", "quadrupole_coupling_size_MHz": 3.7, "highest_NQR_line_MHz": 1.11}, "Mg5": {"Vzz_1e21_V_per_m2": 0.33, "asymmetry": 0.0, "isotope": "25Mg", "quadrupole_coupling_size_MHz": 1.6, "highest_NQR_line_MHz": 0.48}, "Pb": {"Vzz_1e21_V_per_m2": -0.24, "asymmetry": 0.0}, "Bi1": {"Vzz_1e21_V_per_m2": -0.95, "asymmetry": 0.0, "Vzz_axis": "along c (along its bonds to Li and Mg)", "isotope": "209Bi", "quadrupole_coupling_size_MHz": 9.71, "highest_NQR_line_MHz": 1.62}, "Bi2": {"Vzz_1e21_V_per_m2": -0.95, "asymmetry": 0.0, "Vzz_axis": "along c (along its bonds to Li and Mg)", "isotope": "209Bi", "quadrupole_coupling_size_MHz": 9.71, "highest_NQR_line_MHz": 1.62}, "Bi3": {"Vzz_1e21_V_per_m2": 6.88, "asymmetry": 0.0, "Vzz_axis": "along c (towards a neighbouring Mg)", "isotope": "209Bi", "quadrupole_coupling_size_MHz": 70.2, "highest_NQR_line_MHz": 11.7}}}, "ground_state": {"method": "r²SCAN+rVV10", "program": "dft", "energy_above_hull_meV_per_atom": 6, "magnetic_order": "none"}, "notes_on_the_results": {"notes": ["By Löwdin's projections, Bi1's p orbital along the axis of Vzz holds 1.65 electrons, and the two across it 1.65 each on average; Bi2's p orbital along the axis of Vzz holds 1.66 electrons, and the two across it 1.65 each on average; Bi3's p orbital along the axis of Vzz holds 1.65 electrons, and the two across it 1.66 each on average. These counts move charge from anions to cations, so they compare only between sites with like neighbours, and to about 0.03 electron. In our tests an imbalance of under 0.2 electron followed the gradient poorly."]}, "run_times": {"this_property": ["r²SCAN+rVV10 single point with electric field gradients (12 atoms, 128 k-points, 800 eV cutoff): 2.3 min on 4 vCPUs (Intel Xeon).", "r²SCAN+rVV10 single point (12 atoms, 128 k-points): 55 s on 4 vCPUs (Intel Xeon).", "Together these used 13 vCPU-minutes."]}}